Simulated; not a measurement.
{"series": "Capture at the levels of Sr_La in hexagonal La₂O₃", "what_changes": "the charge", "about": "These values are gathered from the members' own records, and the series may have further members that aren't given here. A pair of members is compared in the methods that have both. The methods disagree on it if two put it in opposite orders, each by more than any stated margin, and it's otherwise too close to tell if one is within that margin. Signs are counted likewise. A percentage is null where the mean size is within the margin. Agreement between methods doesn't show that they're right.", "quantities": [{"quantity": "the level above the valence band, in eV", "methods_and_checks": ["DFT, in supercells of 120 to 224 sites, with the screened hybrid HSE06, r²SCAN with 1/ε∞ of exact exchange (DD-r²SCAN), the middle-range hybrid HISS and plain r²SCAN. Each has its own band edges and its own curves, along the line between the two charges' minima. A small v is a vacancy. HSE06's levels passed their lab check, missing 55 measured ones, mostly in Si, Ge and GaN, by 0.13 eV on average (10% of the gap), while HISS's and r²SCAN's failed it. HSE06's differences within a host missed by 0.14 eV, nearly their own mean size, its only three in oxides were about 0.4 eV too shallow, and no gate oxide or silicon nitride was checked."], "members": [{"member": "(+1/0)", "note": "Its own record has further notes. The search for starts, in HSE06 or r²SCAN, met a state well under its own lowest Sr_La(+1), at this charge or another, in which the host had rearranged further or another defect had formed. That state wasn't taken as a start. The search for starts, in HSE06 or r²SCAN, met a state well under its own lowest Sr_La(0), at this charge or another, in which the host had rearranged further or another defect had formed. That state wasn't taken as a start."}, {"member": "(0/-1)", "note": "Its own record has further notes. The search for starts, in HSE06 or r²SCAN, met a state well under its own lowest Sr_La(0), at this charge or another, in which the host had rearranged further or another defect had formed. That state wasn't taken as a start.", "HSE06": 0.48, "HISS": 1.03}]}, {"quantity": "the mean of the two charges' relaxation energies, in eV", "methods_and_checks": ["DFT, in supercells of 120 to 224 sites, with the screened hybrid HSE06, r²SCAN with 1/ε∞ of exact exchange (DD-r²SCAN), the middle-range hybrid HISS and plain r²SCAN. Each has its own band edges and its own curves, along the line between the two charges' minima. A small v is a vacancy. These missed their lab check: 20 in HSE06, mostly in GaN, were too large by 0.17 eV on average (53% of their mean), as an offset and not a factor, though changes within a host were good to 28%."], "members": [{"member": "(+1/0)", "note": "Its own record has further notes. HSE06's and DD-r²SCAN's rest on an extended curve.", "HSE06": 1.04, "DD-r²SCAN": 1.1, "HISS": 1.14}, {"member": "(0/-1)", "note": "Its own record has further notes. HSE06's and DD-r²SCAN's rest on an extended curve.", "HSE06": 1.02, "DD-r²SCAN": 1.07, "HISS": 1.13}], "agreement": {"margin": 0.03, "all methods": {"on_each_member's_sign": {"agree": 2, "disagree": 0}, "on_each_pair's_order": {"agree": 0, "disagree": 0}}, "DD-r²SCAN against HSE06": {"on_each_member's_sign": {"agree": 2, "disagree": 0}, "on_each_pair's_order": {"agree": 0, "disagree": 0}, "mean_difference": 0.055, "mean_absolute_difference_as_percent_of_the_mean_size": 5.3, "mean_absolute_difference_in_changes_between_members_as_percent_of_their_mean_size": null}, "HISS against HSE06": {"on_each_member's_sign": {"agree": 2, "disagree": 0}, "on_each_pair's_order": {"agree": 0, "disagree": 0}, "mean_difference": 0.105, "mean_absolute_difference_as_percent_of_the_mean_size": 10.2, "mean_absolute_difference_in_changes_between_members_as_percent_of_their_mean_size": null}}}, {"quantity": "the classical barrier to capturing a hole, in eV, where the level is in the gap and the curves give one under 2.5", "methods_and_checks": ["DFT, in supercells of 120 to 224 sites, with the screened hybrid HSE06, r²SCAN with 1/ε∞ of exact exchange (DD-r²SCAN), the middle-range hybrid HISS and plain r²SCAN. Each has its own band edges and its own curves, along the line between the two charges' minima. A small v is a vacancy. These missed their lab check: half of 16 in HSE06 were 0.12 to 2.3 eV where the measured activation energy is under 0.09, so a high one doesn't show that the real capture is slow."], "members": [{"member": "(+1/0)", "note": "Its own record has further notes. HSE06's and DD-r²SCAN's rest on an extended curve.", "HSE06": 0.09, "DD-r²SCAN": 0.01, "HISS": 0.01}, {"member": "(0/-1)", "note": "Its own record has further notes. HSE06's and DD-r²SCAN's rest on an extended curve.", "HSE06": 0.07, "DD-r²SCAN": 0.0, "HISS": 0.0}], "agreement": {"margin": 0.03, "all methods": {"on_each_member's_sign": {"agree": 0, "disagree": 0, "too_close_to_tell": 2}, "on_each_pair's_order": {"agree": 0, "disagree": 0}}, "DD-r²SCAN against HSE06": {"on_each_member's_sign": {"agree": 0, "disagree": 0, "too_close_to_tell": 2}, "on_each_pair's_order": {"agree": 0, "disagree": 0}, "mean_difference": -0.075, "mean_absolute_difference_as_percent_of_the_mean_size": 93.8, "mean_absolute_difference_in_changes_between_members_as_percent_of_their_mean_size": null}, "HISS against HSE06": {"on_each_member's_sign": {"agree": 0, "disagree": 0, "too_close_to_tell": 2}, "on_each_pair's_order": {"agree": 0, "disagree": 0}, "mean_difference": -0.075, "mean_absolute_difference_as_percent_of_the_mean_size": 93.8, "mean_absolute_difference_in_changes_between_members_as_percent_of_their_mean_size": null}}}]}